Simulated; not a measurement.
{"formula": "Tl2FeIrO6", "space_group": "R-3", "property": "relaxed structure and formation energy", "method": {"name": "r²SCAN+U (U = 2.5 eV on Fe)", "program": "our DFT code", "known_error": "On oxides and halides with a U in our tests, it missed measured formation enthalpies by 0.03 eV per atom and volumes by 1% on average. Its competing phases and elements may have used any of our builds. Put on one zero, their energies agreed within 0.13 meV per atom in nine of ten, but about one magnetic run in fifty ended in another state."}, "notes": ["A learned potential took the relaxation's first steps, and DFT finished it. No distortion of lower symmetry was looked for, except any that an order of spins or orbitals brings, so the crystal may be unstable against one.", "The values with spin–orbit coupling rest on a further run, with no atom moved and the spins started along c. All the others leave it out. In our tests on six compounds, our DFT code and VASP differed by 0.01 eV per atom on average in the coupling's effect on the formation energy.", "The hull is built from a list of measured and predicted phases of these elements, in the same method. Most of those were relaxed by a learned potential and then loosely by DFT, which in a few left the potential's cell as it was.", "The energies of the metals with a U, and of O₂, F₂ and Cl₂, each have a shift that is fitted to measured formation enthalpies.", "The states at the Fermi level are averaged over about 0.1 eV.", "Through its 9 O, Tl shares faces with 1 Fe and 1 Ir, edges with 6 Tl, 3 Fe and 3 Ir, and corners with 6 Tl. Through its 6 O, Fe shares faces with 2 Tl, edges with 6 Tl, and corners with 6 Ir. Through its 6 O, Ir shares faces with 2 Tl, edges with 6 Tl, and corners with 6 Fe.", "The formation energy is relative to hcp Tl, Fe's fitted energy, fcc Ir and O₂'s fitted energy.", "Our list of phases has no other structure of this formula, so none was compared.", "r²SCAN+U can choose the wrong magnetic order, or give one to a crystal that really has none."], "caution": "Some of these results are doubtful; see the notes after them.", "values": {"formation_energy_eV_per_atom": -1.034, "energy_above_hull_meV_per_atom": 120, "band_gap_eV": 0.0, "states_at_fermi_level_per_eV_per_atom": 0.18, "unenhanced_sommerfeld_coefficient_mJ_per_K2_per_mol_of_atoms": 0.42, "density_g_per_cm3": 10.62, "volume_Å3_per_atom": 11.77, "magnetic_order": "antiferromagnetic", "kind_of_order_is_decided_in_this_method": true, "net_moment_μB_per_formula_unit": 0.0, "formation_energy_with_spin_orbit_eV_per_atom": -1.021, "band_gap_with_spin_orbit_eV": 0.0, "states_at_fermi_level_with_spin_orbit_per_eV_per_atom": 0.22, "dimensions_of_bonding": 3, "is_polar": false, "nearest_neighbours_Å": {"Ir–O": 2.01, "Fe–O": 2.04, "Tl–O": 2.21}, "neighbours": {"Tl": "9 O (3 at 2.21, 3 at 2.72 and 3 at 2.85 Å) [TlO₃ trigonal plane; 3 more O at 3.36 Å]", "Fe": "6 O at 2.04 Å [FeO₆ octahedron, angles 87 to 93°]", "Ir": "6 O at 2.01 Å [IrO₆ octahedron, angles 86 to 94°]", "O": "1 Ir at 2.01 Å, 1 Fe at 2.04 Å and 3 Tl (1 at 2.21, 1 at 2.72 and 1 at 2.85 Å)"}, "shortest_distances_of_other_pairs_Å": {"Tl–Fe": 3.22, "Tl–Ir": 3.37, "Tl–Tl": 3.81, "Fe–Ir": 3.89}, "lowest_mixture_of_other_formulas": [{"formula": "Tl8Ir8O25", "space_group": "R3m", "share_of_atoms": 0.512, "formation_energy_eV_per_atom": -1.02, "structure_is_by_analogy": true}, {"formula": "Fe2O3", "space_group": "R-3c", "share_of_atoms": 0.219, "formation_energy_eV_per_atom": -1.703, "structure_is_from": "the Materials Project"}, {"formula": "Tl2O3", "space_group": "Ia-3", "share_of_atoms": 0.219, "formation_energy_eV_per_atom": -0.872, "structure_is_from": "the Materials Project"}, {"formula": "TlFeO2", "space_group": "R32", "share_of_atoms": 0.05, "formation_energy_eV_per_atom": -1.351, "structure_is_from": "our own calculations"}], "energy_above_that_mixture_meV_per_atom": 120}, "structure": {"cell": {"a": 5.564, "c": 13.173}, "sites": [["Tl", "6c", 0, 0, 0.2443], ["Fe", "3a", 0, 0, 0], ["Ir", "3b", 0, 0, 0.5], ["O", "18f", 0.0018, 0.3979, 0.2489]], "relaxed_in": "r²SCAN+U (U = 2.5 eV on Fe)", "before_relaxation": {"source": "a calculated one from the Alexandria database", "space_group": "R-3", "cell": {"a": 5.629, "c": 13.421}, "sites": [["Tl", "6c", 0, 0, 0.2447], ["Fe", "3a", 0, 0, 0], ["Ir", "3b", 0, 0, 0.5], ["O", "18f", 0.0055, 0.4067, 0.2492]]}}, "notes_on_the_results": {"notes": ["Occupations of the d shells' natural orbitals, out of 1 for each spin, with U = 2.5 eV on Fe: Fe, majority 1.00 × 3, 0.99 × 2 and minority 0.23 × 2, 0.13, 0.12 × 2.", "The electrons with a U may settle in several states, and this is the lowest that a search found in this cell.", "It has no gap, as the valence and conduction bands overlap, by at least 0.26 eV.", "With spin–orbit coupling it has no gap, as the valence and conduction bands overlap by at least 0.20 eV. Without it there is none, as they overlap by at least 0.26 eV. The two overlaps come from different k-points, so a change in them needn't all be the coupling's.", "The crystal comes out as a metal with its U, which suits insulators: a U favours moments, and an order of charges or orbitals that would open a gap can be missed."]}, "run_times": {"relaxation_and_ground_state": ["The learned potential PET-OMat, first guess at the structure, which DFT may not use (10 atoms): 7 s on 4 vCPUs (Intel Xeon).", "Our DFT code, r²SCAN+U single point, 9 runs: from 8 s (10 atoms, 80 k-points, spin-polarised) to 14 s (10 atoms, 6×6×6 k-mesh, spin-polarised, light settings) on 4 vCPUs (Intel Xeon), summing to 98 s.", "Our DFT code, r²SCAN+U single point, 14 runs (spin-polarised): from 5 s (10 atoms, 162 k-points, light settings) to 28 s (10 atoms, 9×9×9 k-mesh) on 16 vCPUs, summing to 3.2 min.", "Our DFT code, r²SCAN+U search for the lowest filling of the orbitals, 2 runs (spin-polarised, light settings): 8 s (10 atoms, 3×3×3 k-mesh) and 12 s (20 atoms, 16 k-points) on 4 vCPUs (Intel Xeon).", "Our DFT code, r²SCAN+U relaxation (10 atoms, 7×7×7 k-mesh, spin-polarised, 8 steps): 30 s on 16 vCPUs (Intel Xeon).", "Our DFT code, r²SCAN+U single point with band energies, 2 runs (20 atoms, 392 k-points, spin-polarised): 28 s (bands at 11 k-points) and 38 s (bands at 148 k-points) on 16 vCPUs (Intel Xeon).", "Our DFT code, r²SCAN+U single point with density of states (20 atoms, 81 k-points, 648-point k-mesh for the density of states, spin-polarised): 39 s on 16 vCPUs (Intel Xeon).", "Our DFT code, r²SCAN+U+SOC single point with density of states (20 atoms, 81 k-points, 648-point k-mesh for the density of states): 2.5 min on 16 vCPUs (Intel Xeon).", "Our DFT code, r²SCAN+U+SOC single point with band energies (20 atoms, 81 k-points, bands at 12 k-points): 36 s on 16 vCPUs (Intel Xeon).", "Together these used 2.4 vCPU-hours."]}}